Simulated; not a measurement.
{"formula": "YCo3", "space_group": "R-3m", "property": "relaxed structure and formation energy", "method": {"name": "r²SCAN", "program": "dft", "known_error": "On magnetic metals in our tests, it missed measured formation enthalpies by 0.08 eV per atom and volumes by 2% on average. Its competing phases and elements may have used one too. Put on one zero, their energies agreed within 0.13 meV per atom in nine of ten, but about one magnetic run in fifty ended in another state."}, "notes": ["A learned potential took the relaxation's first steps, and DFT finished it. No distortion of lower symmetry was looked for, except any that an order of spins or orbitals brings, so the crystal may be unstable against one.", "The hull is built from a list of measured and predicted phases of these elements, in the same method. Most of those were relaxed by a learned potential and then loosely by DFT, which in a few left the potential's cell as it was.", "In our tests the cohesive energies of 22 transition metals missed by 0.4 eV per atom on average, and a compound carries its elements' errors in proportion.", "The states at the Fermi level are averaged over about 0.1 eV.", "A label such as Y1 counts that element's sites, in the structure's order.", "r²SCAN puts the magnetic metals Cr, Fe and Co too low in energy beside many of their compounds, so one that has been made can seem unstable, most of all where that element is among its competing phases. In our tests, the formation energies of CoSb, Co₂P, Zr₂Co, HfCo₂, FeGe, FeSi and Cr₃Si lay about 0.1 to 0.2 eV per atom above measured ones, but those of Pt's alloys with Cr or Fe (CrPt₃, FePt, FePt₃ and Fe₃Pt) lay about as far below.", "r²SCAN can give a metal moments that are too large, or that the real one lacks, and can choose the wrong order."], "values": {"formation_energy_eV_per_atom": -0.089, "energy_above_hull_meV_per_atom": 42, "cohesive_energy_eV_per_atom": 4.66, "band_gap_eV": 0.0, "states_at_fermi_level_per_eV_per_atom": 0.88, "unenhanced_sommerfeld_coefficient_mJ_per_K2_per_mol_of_atoms": 2.07, "density_g_per_cm3": 7.51, "volume_Å3_per_atom": 14.69, "magnetic_order": "ferromagnetic", "kind_of_order_is_decided_in_this_method": true, "net_moment_μB_per_formula_unit": 4.03, "dimensions_of_bonding": 3, "is_polar": false, "nearest_neighbours_Å": {"Co–Co": 2.35, "Y–Co": 2.91}, "neighbours": {"Y1": "18 Co (6 at 2.91 and 12 at 3.17 Å) and 2 Y at 3.42 Å", "Y2": "12 Co (6 at 2.93, 3 at 2.97 and 3 at 3.07 Å) and 4 Y (3 at 3.14 and 1 at 3.42 Å)", "Co1": "6 Co at 2.51 Å and 6 Y at 2.97 Å [icosahedron]", "Co2": "9 Co (3 at 2.35, 3 at 2.49 and 3 at 2.92 Å) and 3 Y at 2.91 Å", "Co3": "7 Co at 2.35 to 2.62 Å and 5 Y (2 at 2.93, 1 at 3.07 and 2 at 3.17 Å) [icosahedron]"}, "lowest_mixture_of_other_formulas": [{"formula": "Y3Co8", "space_group": "Im-3m", "share_of_atoms": 0.88, "formation_energy_eV_per_atom": -0.14, "structure_is_by_analogy": true}, {"formula": "YCo11", "space_group": "I4_1/amd", "share_of_atoms": 0.12, "formation_energy_eV_per_atom": -0.06, "structure_is_from": "our own calculations"}], "energy_above_that_mixture_meV_per_atom": 42}, "measured": ["Measured at an unlisted temperature: a = 5.018 Å and c = 24.384 Å (Zeitschrift für Physikalische Chemie (Frankfurt Am Main) 163, 283, 1989; COD 1539690). The relaxed volume is 0.6% smaller. In the measured cell, the relaxed fractional coordinates put every atom within 0.18 Å of its measured place.", "The measured net moment is 1.8 μB per formula unit, by vibrating-sample magnetometry, on a powder (quoted by Cui et al., Physical Review B, 2007).", "A measured moment includes the orbital part, which a calculation without spin–orbit coupling leaves out.", "Measured: net moment 0.45 μB/atom (by vibrating-sample magnetometry, on a powder).", "Measured: saturation moment per atom 0.38 μB (crystalline, average Co moment).", "Measured: volume 14.79 Å³/atom (diffraction).", "Measured: volume 14.77 Å³/atom (diffraction)."], "structure": {"cell": {"a": 5.036, "c": 24.078}, "sites": [["Y", "3a", 0, 0, 0], ["Y", "6c", 0, 0, 0.142], ["Co", "3b", 0, 0, 0.5], ["Co", "6c", 0, 0, 0.3276], ["Co", "18h", 0.1737, 0.8263, 0.2531]], "relaxed_in": "r²SCAN", "before_relaxation": {"source": "a measured one from the Crystallography Open Database", "space_group": "R-3m", "cell": {"a": 5.018, "c": 24.384}, "sites": [["Y", "3a", 0, 0, 0], ["Y", "6c", 0, 0, 0.14], ["Co", "3b", 0, 0, 0.5], ["Co", "6c", 0, 0, 0.335], ["Co", "18h", 0.1667, 0.8333, 0.2513]]}}, "notes_on_the_results": {"notes": ["The formation energy is relative to hcp Y (ferromagnetic in r²SCAN, unlike the real metal; the moments lower it by about 40 meV per atom) and ferromagnetic fcc Co (lower in r²SCAN than its usual form).", "Another structure of this formula, one from the Materials Project in space group P6_3/mmc, lies 7 meV per atom above the crystal.", "The relaxed crystal is itself among the listed phases, one from the Materials Project, and the Materials Project or the COD lists a sample in its space group."]}, "run_times": {"relaxation_and_ground_state": ["r²SCAN single point, 6 runs (12 atoms): from 9 s (256 k-points, light settings) to 47 s (256 k-points, spin-polarised, light settings) on 4 vCPUs (AMD EPYC), summing to 2.3 min.", "r²SCAN single point, 6 runs (spin-polarised): from 10 s (24 atoms, 128 k-points, light settings) to 4.9 min (48 atoms, 144 k-points) on 16 vCPUs (AMD EPYC), summing to 7.2 min.", "r²SCAN relaxation, 6 runs (spin-polarised): from 13 s (12 atoms, 256 k-points, 2 steps) to 11 min (48 atoms, 60 k-points, 15 steps) on 16 vCPUs (AMD EPYC), summing to 13 min.", "r²SCAN single point, 3 runs (12 atoms, 256 k-points, spin-polarised, light settings): 32 to 79 s each on 4 vCPUs (AMD EPYC), summing to 2.7 min.", "r²SCAN single point, 6 runs (spin-polarised, light settings): from 23 s (24 atoms, 128 k-points) to 3.9 min (12 atoms, 256 k-points) on 16 vCPUs (AMD EPYC), summing to 15 min.", "r²SCAN single point, with its SCF unconverged (12 atoms, 256 k-points, spin-polarised, light settings): 4.5 min on 4 vCPUs (AMD EPYC).", "r²SCAN single point with band energies (12 atoms, 500 k-points, bands at 150 k-points, spin-polarised): 20 s on 16 vCPUs (AMD EPYC).", "Together these used 10 vCPU-hours."]}}